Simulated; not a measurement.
{"formula": "Ca2V2O7", "space_group": "C2/m", "property": "point defect", "of": {"defect": "interstitial Ca"}, "method": {"name": "r²SCAN supercell at one k-point, searched from several starting structures in PBEsol, relaxed in VASP, given its energies by single points in our DFT code, corrected for its size, and set against HSE06's band edges", "program": "VASP 6.6.1 for the supercells' structures, with our DFT code for their energies, our DFT code for the band edges and the permittivity, and pydefect 0.10.1 for the correction", "known_error": "This sort of defect wasn't checked systematically, but donors' levels deeper than 0.1 eV were 0.4 eV from measured ones on average, and anion vacancies' 0.6 eV; formation energies were 0.5 eV off for Schottky and Frenkel pairs, nearly all in halides, and a like calculation of neutral oxygen vacancies was 0.8 eV off. All those tests but the oxygen vacancies' had VASP's energies for the supercells, and not our DFT code's. The cells weren't relaxed again in our DFT code, which would usually change the energies only slightly. A capture's relaxation and emission peak are more sensitive to that."}, "notes": ["Charges from +2 to 0 were calculated, in a supercell of 66 atoms whose images lie 9.9 Å apart. There, at one mean-value k-point, away from Γ, VASP relaxed seven defect structures with PBEsol, and then, with r²SCAN, the best at each charge that the defect held. A relaxation stops, often at its first step in the second functional, once it is predicted to gain under 4 meV more in the first or 8 meV in the second, and that gain is counted. One that runs out of steps may have up to 50 meV left. The size correction (after Kumagai and Oba) uses a static permittivity of 8.1 to 10.2 by axis.", "Only its likeliest places were calculated, so a lower one may have been missed. Only the nearest neighbours are listed, so longer bonds may be left out. In such a compound of V, HSE06's gap may be too wide as well as too narrow, and the levels' depths err with it. The edges' error also passes into the formation energies of charged states, and of those with a shallow or localised carrier.", "The remaining notes are on the crystal's structure and ground state.", "In our tests on thirteen oxides of pentavalent V, the gap in r²SCAN was from 13% narrower than the measured one to 30% wider, and more often wider."], "caution": "Some of these results are doubtful; see the notes after them.", "values": {"host_band_gap_eV": 4.78, "stable_charges": null, "transition_levels": [{"charges": "+2/+1", "above_valence_band_eV": null, "below_conduction_band_eV": null}, {"charges": "+1/0", "above_valence_band_eV": null, "below_conduction_band_eV": null}], "formation_energy_with_fermi_level_at_valence_band_top_eV": {"+2": -4.71, "+1": -1.01, "0": null}, "formation_energy_with_fermi_level_in_mid_gap_eV": 0.07, "growth_for_these_energies": {"favours_the_defect": "most", "chemical_potentials_from_elements_at_0_K_eV": {"Ca": -3.88}, "in_equilibrium_with": ["solid CaVO₃ from the Materials Project", "solid Ca₁₀V₆O₂₅ from the Materials Project"]}, "opposite_growth": {"chemical_potentials_from_elements_at_0_K_eV": {"Ca": -6.73}, "in_equilibrium_with": ["O₂ gas at 1000 K and 1 bar", "solid CaV₂O₆ from the Materials Project"], "adds_to_formation_energy_eV": 2.85}, "unpaired_electrons": {"+2": 0, "+1": 1}}, "structure": {"cell": {"a": 7.221, "b": 9.262, "c": 4.951, "beta": 102.31}, "sites": [["Ca", "4g", 0, 0.3054, 0], ["V", "4i", 0.225, 0, 0.4105], ["O", "2c", 0, 0, 0.5], ["O", "4i", 0.3864, 0, 0.7123], ["O", "8j", 0.2408, 0.1503, 0.2227]], "relaxed_in": "r²SCAN", "starting_structure": "a calculated one from the Alexandria database"}, "ground_state": {"method": "r²SCAN", "program": "our DFT code", "energy_above_hull_meV_per_atom": 0, "magnetic_order": "none"}, "notes_on_the_results": {"notes": ["Aligned by the mean electrostatic potential, HSE06's valence-band top lies 0.68 eV below r²SCAN's, and its conduction-band bottom 0.53 eV above r²SCAN's, whose gap is 3.57 eV with the supercell's settings. Unless it is said below, a deep level stays put while those edges move, so its depth changes by that edge's shift.", "The formation energies and levels are from single points in our DFT code with r²SCAN, at the same k-point, on the structures that VASP relaxed: the perfect cell's and the defect's at charges of +2, +1 and 0. The elements' energies are our DFT code's too, as the chemical potentials are. The structures, the spins, the orbitals that decide which states count, the band masses and the relaxation that follows a capture are VASP's. So are r²SCAN's own gap and band edges above, and the energy by which the perfect crystal traps a carrier, which therefore compares only roughly with the energies here.", "The level (+1/0) isn't given: a further electron may well be held like the one before it, but this method can't show how deeply. It isn't known whether the defect can turn negative.", "At a charge of +2, it has 6 O at 2.23 to 2.44 Å, and one V atom has moved 0.9 Å away from it. At a charge of +1, with one unpaired electron and 76% of the atoms' spin on one V, it has 6 O at 2.18 to 2.39 Å, and 2 O atoms have moved 0.9 to 1.0 Å off their sites.", "From its element at 0 K, whatever else that would form, it costs 3.87 eV less.", "A separate search, for the crystal's doping limits, found this defect lower, with a formation energy at the valence-band top of −5.13 eV at a charge of +3 (for a charged state, that is VASP's energy plus the two codes' difference in this study). So which charges are stable isn't settled, nor is any level or energy that this undercuts.", "These numbers aren't settled, and are only for information. The charges that came out stable are +2, +1 and 0. With the Fermi level at the valence-band top, the formation energy came out at 3.52 eV or less at a charge of 0. A bound isn't a run's energy, but that of the next charge with a weakly bound carrier added.", "O₂ is taken as no richer than at 1000 K and 1 bar, and all else is at 0 K. With the Fermi level less than 2.35 eV above the valence-band top its energy is below zero, so it would form until it had pushed the Fermi level back.", "At one or more charges, the potentials at the distant atoms, on which the correction for the supercell's size is aligned, disagree among themselves. So that correction is unusually uncertain there, and the values that it's likeliest to spoil aren't given."]}, "run_times": {"this_property": ["Our DFT code, r²SCAN single point (11 atoms, 60 k-points): 8 s on 4 vCPUs (AMD EPYC).", "Our DFT code, HSE06 single point with band energies (11 atoms, 36 k-points, bands at 4 k-points): 43 s on 16 vCPUs (AMD EPYC).", "Our DFT code, r²SCAN single point with band energies (11 atoms, 135 k-points, bands at 4 k-points): 10 s on 4 vCPUs (AMD EPYC).", "Our DFT code, r²SCAN DFPT Γ-point phonons, permittivity and Born charges with their ground state (11 atoms, 60 k-points, further k-points of its own for the field's response): 19 s on 16 vCPUs (AMD EPYC).", "pydefect, finite-size charge corrections, 9 runs: 2 to 3 s each on 4 vCPUs (Intel Xeon), summing to 19 s.", "Our DFT code, r²SCAN single point, 4 runs (1 k-point): from 16 s (66 atoms) to 90 s (67 atoms, spin-polarised, charged cell) on 4 vCPUs (Intel Xeon), summing to 3.1 min.", "Its runs, timed or not, include those on the perfect crystal, and any on an element, but not those behind its hull of competing phases."]}}